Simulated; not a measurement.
{"formula": "SrAu8Bi3", "space_group": "P3m1", "property": "Bader charges", "method": {"name": "r²SCAN, with Bader's analysis of the density", "program": "our DFT code", "known_error": "In our tests on over 100 crystals, our DFT code's and VASP's mean charges of an element differed by 0.01 e in the median, and by about 0.3 e at most, in perchlorates, where our DFT code's match a calculation with all the electrons."}, "notes": ["Sites are numbered by element in the order of the structure's list, and are given only where an element's atoms differ by 0.05 e or more.", "A Bader charge is not an oxidation state: in a salt it's usually smaller, and in an alloy it also counts how the atoms share the space.", "Our own script averages the atoms' charges, and gives any maximum of the density on a bond between two like atoms of a non-metal or metalloid to those atoms.", "Electrons between the atoms, as in an electride, count as an atom's unless the density has a maximum there.", "The values leave out spin–orbit coupling."], "caution": "The crystal's structure or ground state is in some doubt; see the notes after the results.", "structure": {"cell": {"a": 5.717, "c": 9.331}, "sites": [["Sr", "1a", 0, 0, 0], ["Au", "1b", "1/3", "2/3", 0.066], ["Au", "1b", "1/3", "2/3", 0.5688], ["Au", "3d", 0.165, 0.835, 0.3147], ["Au", "3d", 0.5023, 0.4977, 0.821], ["Bi", "1a", 0, 0, 0.599], ["Bi", "1c", "2/3", "1/3", 0.1529], ["Bi", "1c", "2/3", "1/3", 0.534]], "relaxed_in": "r²SCAN", "starting_structure": "a calculated one from the Alexandria database"}, "values": {"mean_charges_e": {"Sr": 1.46, "Au": -0.34, "Bi": 0.42}, "charges_of_unlike_sites_e": {"Au1": -0.37, "Au2": -0.29, "Au3": -0.32, "Au4": -0.36, "Bi1": 0.4, "Bi2": 0.33, "Bi3": 0.54}, "mean_basin_volumes_Å3": {"Sr": 17.7, "Au": 21.3, "Bi": 25.5}}, "ground_state": {"method": "r²SCAN", "program": "our DFT code", "energy_above_hull_meV_per_atom": 53, "magnetic_order": "none"}, "notes_on_the_results": {"notes": ["The remaining notes are on the crystal's structure and ground state.", "Another structure of this formula, one from Alexandria in space group R3m, lies 16 meV per atom below the crystal.", "Spin–orbit coupling takes the ground state's density of states at the Fermi level from 0.21 to 0.27 per eV per atom."]}, "run_times": {"this_property": ["Our DFT code, r²SCAN single point with Bader charges (12 atoms, 450 k-points): 1.8 min on 4 vCPUs (Intel Xeon)."]}}